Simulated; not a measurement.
{"series": "on several surfaces: first Al(acac)₃ binds at X–H and loses acac as Hacac; and in this step H₂O replaces the grafted group's acac with OH, releasing Hacac", "what_changes": "the surface", "about": "These values are gathered from the members' own records, and the series may have further members that aren't given here. A pair of members is compared in the methods that have both. The methods disagree on it if two put it in opposite orders, each by more than any stated margin, and it's otherwise too close to tell if one is within that margin. Signs are counted likewise. A percentage is null where the mean size is within the margin. Agreement between methods doesn't show that they're right.", "quantities": [{"quantity": "the largest rise on the whole way from the reactants to the products, any desorption included, in eV", "methods_and_checks": ["Plane-wave PAW DFT on slabs in VASP 6.6.1, with no zero-point terms. A learned potential proposed the structures, r²SCAN+rVV10 converged them, and any other method is a single point on those. This sort of step missed our check against measurements. Against 4 measured apparent activation energies, of silanes with silica's OH and of water with Al–CH₃, with zero-point terms added, r²SCAN+rVV10 was off by 0.27 eV on average (31% of their mean size), and too low in 2. On the same structures the error was 0.26 eV (30%) in HSE06-D3(BJ), 0.28 eV (33%) in rev-vdW-DF2, 0.48 eV (56%) in RPBE. Of 5 differences over 0.3 eV between those cases, r²SCAN+rVV10 had the right sign in 3, and was off by 0.45 eV (55%) on average. One reference was measured in supercritical CO₂, and one is our slope through two measured rates. No barrier of a metal precursor, or on a nitride, was checked. As a rough test of energies, one molecule's ligand exchanges in r²SCAN+rVV10 released this share of a whole cycle's measured heat, which includes the film's condensation: 72% for Al₂O₃. These checks, and any counts of repeated searches, are from calculations in our DFT code, another code. On our DFT code's structures for 81 cases, VASP's barriers and energies differed from that code's by a mean 0.016 eV in r²SCAN+rVV10 (1.4% of their mean size), by 0.009 eV or less in HSE06-D3(BJ) and RPBE (under 1%), and by 0.031 eV in rev-vdW-DF2 (3%). In the 38 quickest of 64 cases that were repeated whole, r²SCAN+rVV10's values differed by a median 0.013 eV (1%). But three of those searches ended with another path or site, and had values up to fourfold, or 1.5 eV, apart. RPBE has no dispersion term, so can put a state that dispersion binds, as it does a large adsorbed molecule, far too high. The methods' agreement is therefore also counted without it."], "members": [{"member": "hydroxylated α-Al₂O₃(0001), with 15.3 bridging OH per nm²", "note": "Its own record lists a doubt. Its largest rise ends at a product far above its lowest.", "r²SCAN+rVV10": 2.06, "HSE06-D3(BJ)": 2.0, "rev-vdW-DF2": 1.84, "RPBE": 1.39}, {"member": "α-cristobalite SiO₂(101) with 4.9 single silanols per nm²", "note": "Its own record lists a doubt.", "r²SCAN+rVV10": 1.7, "HSE06-D3(BJ)": 1.63, "rev-vdW-DF2": 1.55, "RPBE": 0.65}], "agreement": {"margin": 0.03, "all methods but RPBE": {"on_each_member's_sign": {"agree": 2, "disagree": 0}, "on_each_pair's_order": {"agree": 1, "disagree": 0}}, "all methods": {"on_each_member's_sign": {"agree": 2, "disagree": 0}, "on_each_pair's_order": {"agree": 1, "disagree": 0}}, "HSE06-D3(BJ) against r²SCAN+rVV10": {"on_each_member's_sign": {"agree": 2, "disagree": 0}, "on_each_pair's_order": {"agree": 1, "disagree": 0}, "mean_difference": -0.065, "mean_absolute_difference_as_percent_of_the_mean_size": 3.5, "mean_absolute_difference_in_changes_between_members_as_percent_of_their_mean_size": 2.8}, "rev-vdW-DF2 against r²SCAN+rVV10": {"on_each_member's_sign": {"agree": 2, "disagree": 0}, "on_each_pair's_order": {"agree": 1, "disagree": 0}, "mean_difference": -0.185, "mean_absolute_difference_as_percent_of_the_mean_size": 9.8, "mean_absolute_difference_in_changes_between_members_as_percent_of_their_mean_size": 19.4}, "RPBE against r²SCAN+rVV10": {"on_each_member's_sign": {"agree": 2, "disagree": 0}, "on_each_pair's_order": {"agree": 1, "disagree": 0}, "mean_difference": -0.86, "mean_absolute_difference_as_percent_of_the_mean_size": 45.7, "mean_absolute_difference_in_changes_between_members_as_percent_of_their_mean_size": 105.6}}}, {"quantity": "the adsorption energy, in eV", "methods_and_checks": ["Plane-wave PAW DFT on slabs in VASP 6.6.1, with no zero-point terms. A learned potential proposed the structures, r²SCAN+rVV10 converged them, and any other method is a single point on those. This sort of step missed our check against measurements. Against 4 measured apparent activation energies, of silanes with silica's OH and of water with Al–CH₃, with zero-point terms added, r²SCAN+rVV10 was off by 0.27 eV on average (31% of their mean size), and too low in 2. On the same structures the error was 0.26 eV (30%) in HSE06-D3(BJ), 0.28 eV (33%) in rev-vdW-DF2, 0.48 eV (56%) in RPBE. Of 5 differences over 0.3 eV between those cases, r²SCAN+rVV10 had the right sign in 3, and was off by 0.45 eV (55%) on average. One reference was measured in supercritical CO₂, and one is our slope through two measured rates. No barrier of a metal precursor, or on a nitride, was checked. As a rough test of energies, one molecule's ligand exchanges in r²SCAN+rVV10 released this share of a whole cycle's measured heat, which includes the film's condensation: 72% for Al₂O₃. These checks, and any counts of repeated searches, are from calculations in our DFT code, another code. On our DFT code's structures for 81 cases, VASP's barriers and energies differed from that code's by a mean 0.016 eV in r²SCAN+rVV10 (1.4% of their mean size), by 0.009 eV or less in HSE06-D3(BJ) and RPBE (under 1%), and by 0.031 eV in rev-vdW-DF2 (3%). In the 38 quickest of 64 cases that were repeated whole, r²SCAN+rVV10's values differed by a median 0.013 eV (1%). But three of those searches ended with another path or site, and had values up to fourfold, or 1.5 eV, apart. RPBE has no dispersion term, so can put a state that dispersion binds, as it does a large adsorbed molecule, far too high. The methods' agreement is therefore also counted without it."], "members": [{"member": "hydroxylated α-Al₂O₃(0001), with 15.3 bridging OH per nm²", "note": "Its own record lists a doubt. Its largest rise ends at a product far above its lowest.", "r²SCAN+rVV10": -0.9, "HSE06-D3(BJ)": -0.84, "rev-vdW-DF2": -0.84, "RPBE": -0.41}, {"member": "α-cristobalite SiO₂(101) with 4.9 single silanols per nm²", "note": "Its own record lists a doubt.", "r²SCAN+rVV10": -0.84, "HSE06-D3(BJ)": -0.81, "rev-vdW-DF2": -0.78, "RPBE": -0.35}], "agreement": {"margin": 0.03, "all methods but RPBE": {"on_each_member's_sign": {"agree": 2, "disagree": 0}, "on_each_pair's_order": {"agree": 0, "disagree": 0, "too_close_to_tell": 1}}, "all methods": {"on_each_member's_sign": {"agree": 2, "disagree": 0}, "on_each_pair's_order": {"agree": 0, "disagree": 0, "too_close_to_tell": 1}}, "HSE06-D3(BJ) against r²SCAN+rVV10": {"on_each_member's_sign": {"agree": 2, "disagree": 0}, "on_each_pair's_order": {"agree": 0, "disagree": 0, "too_close_to_tell": 1}, "mean_difference": 0.045, "mean_absolute_difference_as_percent_of_the_mean_size": 5.2, "mean_absolute_difference_in_changes_between_members_as_percent_of_their_mean_size": 50.0}, "rev-vdW-DF2 against r²SCAN+rVV10": {"on_each_member's_sign": {"agree": 2, "disagree": 0}, "on_each_pair's_order": {"agree": 1, "disagree": 0}, "mean_difference": 0.06, "mean_absolute_difference_as_percent_of_the_mean_size": 6.9, "mean_absolute_difference_in_changes_between_members_as_percent_of_their_mean_size": 0.0}, "RPBE against r²SCAN+rVV10": {"on_each_member's_sign": {"agree": 2, "disagree": 0}, "on_each_pair's_order": {"agree": 1, "disagree": 0}, "mean_difference": 0.49, "mean_absolute_difference_as_percent_of_the_mean_size": 56.3, "mean_absolute_difference_in_changes_between_members_as_percent_of_their_mean_size": 0.0}}}, {"quantity": "the reaction energy, in eV", "methods_and_checks": ["Plane-wave PAW DFT on slabs in VASP 6.6.1, with no zero-point terms. A learned potential proposed the structures, r²SCAN+rVV10 converged them, and any other method is a single point on those. This sort of step missed our check against measurements. Against 4 measured apparent activation energies, of silanes with silica's OH and of water with Al–CH₃, with zero-point terms added, r²SCAN+rVV10 was off by 0.27 eV on average (31% of their mean size), and too low in 2. On the same structures the error was 0.26 eV (30%) in HSE06-D3(BJ), 0.28 eV (33%) in rev-vdW-DF2, 0.48 eV (56%) in RPBE. Of 5 differences over 0.3 eV between those cases, r²SCAN+rVV10 had the right sign in 3, and was off by 0.45 eV (55%) on average. One reference was measured in supercritical CO₂, and one is our slope through two measured rates. No barrier of a metal precursor, or on a nitride, was checked. As a rough test of energies, one molecule's ligand exchanges in r²SCAN+rVV10 released this share of a whole cycle's measured heat, which includes the film's condensation: 72% for Al₂O₃. These checks, and any counts of repeated searches, are from calculations in our DFT code, another code. On our DFT code's structures for 81 cases, VASP's barriers and energies differed from that code's by a mean 0.016 eV in r²SCAN+rVV10 (1.4% of their mean size), by 0.009 eV or less in HSE06-D3(BJ) and RPBE (under 1%), and by 0.031 eV in rev-vdW-DF2 (3%). In the 38 quickest of 64 cases that were repeated whole, r²SCAN+rVV10's values differed by a median 0.013 eV (1%). But three of those searches ended with another path or site, and had values up to fourfold, or 1.5 eV, apart. RPBE has no dispersion term, so can put a state that dispersion binds, as it does a large adsorbed molecule, far too high. The methods' agreement is therefore also counted without it."], "members": [{"member": "hydroxylated α-Al₂O₃(0001), with 15.3 bridging OH per nm²", "note": "Its own record lists a doubt. Its largest rise ends at a product far above its lowest.", "r²SCAN+rVV10": 0.38, "HSE06-D3(BJ)": 0.46, "rev-vdW-DF2": 0.31, "RPBE": -0.49}, {"member": "α-cristobalite SiO₂(101) with 4.9 single silanols per nm²", "note": "Its own record lists a doubt.", "r²SCAN+rVV10": 0.65, "HSE06-D3(BJ)": 0.59, "rev-vdW-DF2": 0.57, "RPBE": -0.09}], "agreement": {"margin": 0.03, "all methods but RPBE": {"on_each_member's_sign": {"agree": 2, "disagree": 0}, "on_each_pair's_order": {"agree": 1, "disagree": 0}}, "all methods": {"on_each_member's_sign": {"agree": 0, "disagree": 2}, "on_each_pair's_order": {"agree": 1, "disagree": 0}}, "HSE06-D3(BJ) against r²SCAN+rVV10": {"on_each_member's_sign": {"agree": 2, "disagree": 0}, "on_each_pair's_order": {"agree": 1, "disagree": 0}, "mean_difference": 0.01, "mean_absolute_difference_as_percent_of_the_mean_size": 13.6, "mean_absolute_difference_in_changes_between_members_as_percent_of_their_mean_size": 51.9}, "rev-vdW-DF2 against r²SCAN+rVV10": {"on_each_member's_sign": {"agree": 2, "disagree": 0}, "on_each_pair's_order": {"agree": 1, "disagree": 0}, "mean_difference": -0.075, "mean_absolute_difference_as_percent_of_the_mean_size": 14.6, "mean_absolute_difference_in_changes_between_members_as_percent_of_their_mean_size": 3.7}, "RPBE against r²SCAN+rVV10": {"on_each_member's_sign": {"agree": 0, "disagree": 2}, "on_each_pair's_order": {"agree": 1, "disagree": 0}, "mean_difference": -0.805, "mean_absolute_difference_as_percent_of_the_mean_size": 156.3, "mean_absolute_difference_in_changes_between_members_as_percent_of_their_mean_size": 48.1}}}]}